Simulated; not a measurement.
{"formula": "K6OBr4", "space_group": "R-3c", "property": "refractive index and optical absorption", "method": {"name": "r²SCAN+rVV10 by independent particles, moved to HSE06's gap, without excitons, local fields, phonons or spin–orbit coupling", "program": "dft", "known_error": "In our tests on 54 crystals with direct gaps over 1.2 eV, it missed the refractive index measured below the gap by 3% on average, while Abbe numbers were about a quarter too high, and absorption near the edge was often only half the measured."}, "notes": ["The onsets share the error of HSE06's gap. In our tests on 150 semiconductors to which it gave 1 to 4 eV, HSE06 missed the measured gap by 0.3 eV on average, and was up to about 1 eV too narrow in ionic ones.", "The remaining notes are on the crystal's structure and ground state.", "The gap in r²SCAN+rVV10 is typically 20 to 30% too narrow, by our tests."], "values": {"refractive_index_at_long_wavelengths": 1.62, "electronic_permittivity": 2.62, "refractive_index_at_589_nm": 1.65, "birefringence_at_long_wavelengths": 0.0, "birefringence_at_589_nm": 0.001, "abbe_number": 28, "onset_of_direct_absorption_at_1_per_μm_eV": 3.19, "onset_above_band_gap_eV": 0.15, "onset_of_direct_absorption_at_10_per_μm_eV": 6.08, "direct_absorption_at_589_nm_per_μm": 0, "efficiency_of_an_ideal_solar_cell_0.5_μm_thick_by_direct_absorption_percent": 2.5}, "structure": {"cell": {"a": 12.333, "c": 15.698}, "sites": [["K", "36f", 0.0236, 0.1795, 0.4045], ["O", "6b", 0, 0, 0], ["Br", "6a", 0, 0, 0.25], ["Br", "18e", 0.3674, 0, 0.25]], "relaxed_in": "r²SCAN+rVV10", "starting_structure": "a calculated one from the Alexandria database"}, "ground_state": {"method": "r²SCAN+rVV10", "program": "dft", "energy_above_hull_meV_per_atom": 0, "magnetic_order": "none"}, "notes_on_the_results": {"notes": ["Every transition is moved up by 0.88 eV, which makes the least direct gap 3.04 eV, as in HSE06. That is also its band gap.", "The transition across r²SCAN+rVV10's least direct gap, at Γ, is weak: its Kane energy 2|p|²/m is 0.18 eV, as a mean over polarisations (0.00 across c and 0.54 along c). The first transition at that point whose mean Kane energy is 1 eV or more lies 2.86 eV higher.", "The polarisations' onsets lie close together: their spread, from where one reaches 1 per μm to where all do, is 0.04 eV.", "Up to 10 eV, the mean ε₂, smoothed by 0.1 eV, has a peak of 4.1 at 8.8 eV.", "Sunlight (AM1.5G) offers 1.6 mA/cm² above the band gap of 3.04 eV, of which a film 500 nm thick on a mirror, with no reflection at its front, absorbs 1.0. With only the radiative loss of a perfect absorber with that gap, a film's efficiency would be 2.5%."]}, "run_times": {"this_property": ["HSE06 single point with band energies (22 atoms, 3×3×3 k-mesh, bands at 3 k-points): 39 s on 32 vCPUs (Intel Xeon).", "r²SCAN+rVV10 single point with independent-particle optics (22 atoms, 32 k-points, 208 bands, k·p interpolation between the k-points): 1.9 min on 4 vCPUs (Intel Xeon).", "r²SCAN+rVV10 single point with independent-particle optics (22 atoms, 32 k-points, 1 k-point for the optics, 42 empty bands): 67 s on 4 vCPUs (Intel Xeon).", "Together these used 33 vCPU-minutes."]}}